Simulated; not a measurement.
{"formula": "Ca2Ir3Ge5", "space_group": "Ibam", "property": "electric field gradients and quadrupole couplings", "method": {"name": "r²SCAN", "program": "dft", "known_error": "These runs use's own PAW data, which differ from the ground state's."}, "notes": ["The gradients are for atoms at rest. Vzz is the tensor's principal value of largest size. A coupling is the size of eQVzz/h, for the isotope's tabulated quadrupole moment Q (Stone, IAEA, INDC(NDS)-0833, 2021). A site's number counts its element's sites in the structure's order.", "Spin–orbit coupling is left out, which can move the gradients at and beside Ir. In our tests it moved some heavy elements' by next to nothing, and Bi's in Bi₂Se₃ by over half."], "caution": "Some of these results are doubtful; see the notes after them.", "structure": {"cell": {"a": 10.086, "b": 12.151, "c": 5.906}, "sites": [["Ca", "8j", 0.229, 0.3635, 0], ["Ir", "4a", 0, 0, 0.25], ["Ir", "8j", 0.1042, 0.6424, 0], ["Ge", "4b", 0.5, 0, 0.25], ["Ge", "8g", 0, 0.2182, 0.25], ["Ge", "8j", 0.1658, 0.0958, 0]], "relaxed_in": "r²SCAN", "starting_structure": "a calculated one from the Alexandria database"}, "values": {"sites": {"Ca": {"Vzz_1e21_V_per_m2": 0.72, "asymmetry": 0.24, "isotope": "43Ca", "quadrupole_coupling_size_MHz": 0.715, "highest_NQR_line_MHz": 0.152}, "Ir1": {"Vzz_1e21_V_per_m2": -13.0, "asymmetry": 0.46, "Vzz_axis": "along a", "isotope": "191Ir", "quadrupole_coupling_size_MHz": 257, "highest_NQR_line_MHz": 133}, "Ir2": {"Vzz_1e21_V_per_m2": -9.77, "asymmetry": 0.82, "Vzz_axis": "at 56° to its shortest bond (to Ge)", "isotope": "191Ir", "quadrupole_coupling_size_MHz": 193, "highest_NQR_line_MHz": 107}, "Ge1": {"Vzz_1e21_V_per_m2": -10.4, "asymmetry": 0.52, "isotope": "73Ge", "quadrupole_coupling_size_MHz": 49.1, "highest_NQR_line_MHz": 8.01}, "Ge2": {"Vzz_1e21_V_per_m2": 8.27, "asymmetry": 0.08, "isotope": "73Ge", "quadrupole_coupling_size_MHz": 39.2, "highest_NQR_line_MHz": 6.53}, "Ge3": {"Vzz_1e21_V_per_m2": -12.6, "asymmetry": 0.15, "isotope": "73Ge", "quadrupole_coupling_size_MHz": 59.5, "highest_NQR_line_MHz": 9.9}}}, "ground_state": {"method": "r²SCAN", "program": "dft", "energy_above_hull_meV_per_atom": 3, "magnetic_order": "none"}, "notes_on_the_results": {"notes": ["By Löwdin's projections in the DFT code, Ir1's d orbitals hold 8.07 electrons, and dxy + dx²−y² − (dxz + dyz)/2 − dz² is −0.11, with z along the axis of Vzz; Ir2's d orbitals hold 8.15 electrons, and dxy + dx²−y² − (dxz + dyz)/2 − dz² is +0.18, with z along the axis of Vzz. These counts move charge from anions to cations, so they compare only between sites with like neighbours, and to about 0.03 electron. A positive imbalance makes Vzz more positive, but uneven p orbitals, which aren't counted, often outweigh it.", "The gradient at Ir1 and Ir2 is less sure than the known error says.", "At Ca, Ge1, Ge2 and Ge3, a coarser mesh of k-points may change the gradient by up to a quarter, or by 0.04 × 10²¹ V/m² where it is small.", "Where the asymmetry is near 1, Vzz's sign and axis say little."]}, "run_times": {"this_property": ["r²SCAN single point with electric field gradients (20 atoms, 540 k-points): 2.7 min on 4 vCPUs (Intel Xeon).", "r²SCAN single point with electric field gradients on a coarser k-mesh as a check (20 atoms, 288 k-points): 2.3 min on 4 vCPUs (Intel Xeon).", "r²SCAN single point (20 atoms, 288 k-points): 66 s on 16 vCPUs (Intel Xeon).", "Together these used 37 vCPU-minutes."]}}